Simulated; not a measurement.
{"formula": "BaCuO2Br", "space_group": "Cmcm", "property": "band gap under pressure", "method": {"name": "r²SCAN, from cells of slightly less and more volume with the shape and atoms relaxed, at 0 K", "program": "dft", "known_error": "In our tests of r²SCAN on nine mostly stiff crystals without moments, the gap's dE/d ln V was on average 1.0 eV from the measured one and its dE/dP 7 meV per GPa, though a soft crystal's error per GPa can be many times that."}, "notes": ["The remaining notes are on the crystal's structure and ground state.", "In our tests on oxides and fluorides of Cu or Ag that is beyond divalent, the gap in r²SCAN was typically 45 to 65% narrower than HSE06's, which may itself be too wide."], "caution": "Some of these results are doubtful; see the notes after them.", "structure": {"cell": {"a": 5.785, "b": 14.116, "c": 5.366}, "sites": [["Ba", "4c", 0, 0.1216, 0.25], ["Cu", "4c", 0, 0.4953, 0.25], ["O", "8e", 0.2874, 0, 0], ["Br", "4c", 0, 0.7415, 0.25]], "relaxed_in": "r²SCAN", "starting_structure": "a guess, made by putting other elements into another crystal's structure, and relaxing or resizing it with learned potentials"}, "values": {"gap_slope_with_pressure_meV_per_GPa": 4.8, "gap_slope_with_log_volume_eV": -0.19, "least_direct_gap_slope_with_log_volume_eV": -0.25, "hydrostatic_bulk_modulus_GPa": 38.4}, "ground_state": {"method": "r²SCAN", "program": "dft", "energy_above_hull_meV_per_atom": 0, "band_gap_eV": 1.17, "magnetic_order": "none"}, "notes_on_the_results": {"notes": ["With 2% less and more volume (steps of 0.02 in ln V), and the shape and atoms relaxed, the pressure changes by +0.80 and −0.74 GPa, which is a bulk modulus of 38.4 GPa. Each 1% of volume changes a by 0.12%, b by 0.80% and c by 0.08%.", "The r²SCAN gap changes by +3 meV when squeezed and by −4 meV when stretched, so dE/d ln V is −0.19 eV and dE/dP is 4.8 meV per GPa.", "The least direct gap changes by +5 meV when squeezed and by −5 meV when stretched, so its dE/d ln V is −0.25 eV and its dE/dP is 6.5 meV per GPa.", "A slope of under 1 eV in the volume is within the method's error, so even its sign is unsure."]}, "run_times": {"this_property": ["r²SCAN relaxation in a fixed cell, 6 runs (10 atoms, 200 k-points): from 9 s (2 steps) to 19 s (5 steps) on 16 vCPUs (Intel Xeon), summing to 81 s.", "r²SCAN single point with band energies, 3 runs (10 atoms, 48 k-points, bands at 49 k-points): 18 to 23 s each on 4 vCPUs (Intel Xeon), summing to 63 s.", "Together these used 26 vCPU-minutes."]}}